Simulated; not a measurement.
{"formula": "Hf3MoB4", "space_group": "Pm", "property": "electric field gradients and quadrupole couplings", "method": {"name": "r²SCAN", "program": "dft", "known_error": "In our tests on 74 crystals, 83 quadrupole couplings of various elements lay typically 10% from the measured ones, and within 25% four times in five, though small ones can be far off."}, "notes": ["The gradients are for atoms at rest. Vzz is the tensor's principal value of largest size. A coupling is the size of eQVzz/h, for the isotope's tabulated quadrupole moment Q (Stone, IAEA, INDC(NDS)-0833, 2021). A site's number counts its element's sites in the structure's order.", "Spin–orbit coupling is left out, which can move the gradients at and beside Hf. In our tests it moved some heavy elements' by next to nothing, and Bi's in Bi₂Se₃ by over half."], "caution": "Some of these results are doubtful; see the notes after them.", "structure": {"cell": {"a": 4.826, "b": 3.17, "c": 6.346, "beta": 91.13}, "sites": [["Hf", "1a", 0, 0, 0], ["Hf", "1a", 0.254, 0, 0.484], ["Hf", "1b", 0.5048, 0.5, 0.8415], ["Mo", "1b", 0.7471, 0.5, 0.3505], ["B", "1a", 0.4832, 0, 0.1415], ["B", "1a", 0.775, 0, 0.6295], ["B", "1b", 0.2967, 0.5, 0.1944], ["B", "1b", 0.9695, 0.5, 0.6885]], "relaxed_in": "r²SCAN", "starting_structure": "a guess, made by putting other elements into another crystal's structure, and relaxing or resizing it with learned potentials"}, "values": {"sites": {"Hf1": {"Vzz_1e21_V_per_m2": 11.9, "asymmetry": 0.46, "isotope": "177Hf", "quadrupole_coupling_size_MHz": 966, "highest_NQR_line_MHz": 202}, "Hf2": {"Vzz_1e21_V_per_m2": 7.57, "asymmetry": 0.33, "isotope": "177Hf", "quadrupole_coupling_size_MHz": 617, "highest_NQR_line_MHz": 131}, "Hf3": {"Vzz_1e21_V_per_m2": 18.1, "asymmetry": 0.64, "isotope": "177Hf", "quadrupole_coupling_size_MHz": 1478, "highest_NQR_line_MHz": 303}, "Mo": {"Vzz_1e21_V_per_m2": 2.31, "asymmetry": 0.7, "isotope": "95Mo", "quadrupole_coupling_size_MHz": 1.23, "highest_NQR_line_MHz": 0.342}, "B1": {"Vzz_1e21_V_per_m2": 0.3, "asymmetry": 0.71, "Vzz_axis": "along b", "isotope": "11B", "quadrupole_coupling_size_MHz": 0.292, "highest_NQR_line_MHz": 0.158}, "B2": {"Vzz_1e21_V_per_m2": -0.31, "asymmetry": 0.24, "Vzz_axis": "at 80° to its shortest bond (to B)", "isotope": "11B", "quadrupole_coupling_size_MHz": 0.305, "highest_NQR_line_MHz": 0.154}, "B3": {"Vzz_1e21_V_per_m2": -0.49, "asymmetry": 0.71, "Vzz_axis": "at 89° to its shortest bond (to B)", "isotope": "11B", "quadrupole_coupling_size_MHz": 0.481, "highest_NQR_line_MHz": 0.26}, "B4": {"Vzz_1e21_V_per_m2": -0.42, "asymmetry": 0.47, "Vzz_axis": "at 81° to its shortest bond (to B)", "isotope": "11B", "quadrupole_coupling_size_MHz": 0.412, "highest_NQR_line_MHz": 0.214}}}, "ground_state": {"method": "r²SCAN", "program": "dft", "energy_above_hull_meV_per_atom": 62, "magnetic_order": "none"}, "notes_on_the_results": {"notes": ["By Löwdin's projections, B2's p orbital along the axis of Vzz holds 0.94 electrons, and the two across it 0.85 each on average; B3's p orbital along the axis of Vzz holds 0.95 electrons, and the two across it 0.85 each on average; B4's p orbital along the axis of Vzz holds 0.96 electrons, and the two across it 0.85 each on average. These counts move charge from anions to cations, so they compare only between sites with like neighbours, and to about 0.03 electron. In our tests an imbalance of under 0.2 electron followed the gradient poorly.", "At Hf1, Hf2, Hf3 and Mo, a coarser mesh of k-points may change the gradient by up to a quarter, or by 0.04 × 10²¹ V/m² where it is small."]}, "run_times": {"this_property": ["r²SCAN single point with electric field gradients, 2 runs (8 atoms): 44 s (1,820 k-points) and 70 s (3,888 k-points) on 16 vCPUs (Intel Xeon).", "r²SCAN single point (8 atoms, 880 k-points): 31 s on 16 vCPUs (Intel Xeon).", "Together these used 39 vCPU-minutes."]}}